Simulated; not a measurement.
{"formula": "Cs3SbS4", "space_group": "Pnma", "property": "phonon spectrum", "method": {"name": "harmonic phonons by finite displacements in r²SCAN+rVV10", "program": "The DFT code for the forces and phonopy 4.13 for the interpolation, with our own scripts for the force constants and sums", "known_error": "In our tests of r²SCAN on insulators without moments, the highest optical frequency at Γ, without any longitudinal shift, was typically 1.3% from the measured one (91 crystals) and the entropy at 298 K 1.2% (62), with nine in ten within about 6 and 4%, but one soft polar mode was 30% too low."}, "notes": ["The force constants are from frozen waves at 8 distinct wavevectors, on a superlattice that is at least 19 Å across.", "The LO–TO splitting is from Born charges and ε∞ found by perturbation theory with r²SCAN.", "The optical frequencies at Γ are without the shift of the longitudinal modes.", "The sums over the modes are given whether or not the crystal survives to each temperature, and leave out anharmonicity and thermal expansion.", "An instability between the calculated wavevectors could be missed, as could a weak one to a uniform strain.", "The Debye temperature is that of a Debye spectrum with the same mean frequency, and can lie far from the usual one, which rests on the sound waves.", "The dispersion's lines are in the reciprocal axes of the conventional cell, and run from Γ up to the wave that doubles the primitive cell. A point with * is interpolated, which is least sure for the lowest branches, and can make a real mode imaginary. At ζ = 0 the longitudinal modes have their shift for that direction. Only the lowest and the highest modes are listed, and … stands for the rest.", "Wavevectors q are in the reciprocal axes of the conventional cell.", "The values leave out spin–orbit coupling.", "The remaining notes are on the crystal's structure and ground state.", "The gap in r²SCAN+rVV10 is typically 20 to 30% too narrow, by our tests."], "caution": "The crystal's structure or ground state is in some doubt; see the notes after the results.", "structure": {"cell": {"a": 9.886, "b": 11.59, "c": 9.983}, "sites": [["Cs", "4c", 0.1503, 0.25, 0.0889], ["Cs", "8d", 0.0461, 0.5403, 0.2973], ["Sb", "4c", 0.2253, 0.25, 0.5208], ["S", "4c", 0.0081, 0.25, 0.4247], ["S", "4c", 0.2026, 0.25, 0.7541], ["S", "8d", 0.1606, 0.5823, 0.9572]], "relaxed_in": "r²SCAN+rVV10", "starting_structure": "a measured one from the Crystallography Open Database"}, "values": {"has_imaginary_modes": false, "highest_frequency_cm-1": 400, "optical_frequencies_at_gamma_cm-1": [20, 26, 29, 33, 34, 37, 38, 39, 39, 40, 40, 40, 45, 46, 46, 49, 49, 50, 51, 52, 54, 54, 55, 56, 57, 58, 60, 60, 61, 63, 64, 66, 70, 72, 73, 74, 76, 79, 81, 81, 83, 84, 84, 85, 85, 99, 100, 100, 104, 104, 106, 106, 107, 111, 111, 112, 112, 153, 153, 153, 154, 158, 159, 161, 163, 170, 170, 170, 176, 176, 177, 179, 180, 181, 182, 188, 194, 365, 365, 366, 366, 373, 374, 374, 376, 377, 378, 380, 380, 383, 386, 388, 394], "highest_longitudinal_frequency_at_gamma_cm-1": 400, "frequencies_at_zone_boundary_cm-1": {"q = (1/2, 0, 1/2)": [18, 18, 30, 30, 31, 31, 33, 33, 38, 38, 39, 39, 45, 45, 46, 46, 47, 47, 49, 49, 50, 50, 54, 54, 58, 58, 59, 59, 62, 62, 62, 62, 65, 65, 65, 65, 70, 70, 72, 72, 77, 77, 78, 78, 85, 85, 86, 86, 100, 100, 102, 102, 106, 106, 108, 108, 110, 110, 111, 111, 153, 153, 154, 154, 160, 160, 160, 160, 170, 170, 171, 171, 182, 182, 185, 185, 185, 185, 185, 185, 365, 365, 366, 366, 373, 373, 374, 374, 381, 381, 382, 382, 390, 390, 392, 392], "q = (0, 0, 1/2)": [19, 19, 21, 21, 27, 27, 33, 33, 35, 35, 41, 41, 43, 43, 45, 45, 46, 46, 47, 47, 52, 52, 53, 53, 56, 56, 56, 56, 61, 61, 61, 61, 63, 63, 69, 69, 73, 73, 73, 73, 79, 79, 82, 82, 84, 84, 87, 87, 99, 99, 102, 102, 106, 106, 108, 108, 110, 110, 112, 112, 153, 153, 153, 153, 160, 160, 160, 160, 170, 170, 176, 176, 178, 178, 180, 180, 184, 184, 189, 189, 365, 365, 366, 366, 372, 372, 376, 376, 380, 380, 381, 381, 391, 391, 391, 391], "q = (1/2, 0, 0)": [19, 19, 22, 22, 27, 27, 32, 32, 40, 40, 41, 41, 42, 42, 45, 45, 46, 46, 48, 48, 53, 53, 53, 53, 54, 54, 57, 57, 57, 57, 64, 64, 64, 64, 66, 66, 72, 72, 74, 74, 77, 77, 79, 79, 84, 84, 91, 91, 99, 99, 102, 102, 105, 105, 109, 109, 110, 110, 111, 111, 153, 153, 154, 154, 158, 158, 162, 162, 169, 169, 173, 173, 180, 180, 180, 180, 187, 187, 189, 189, 366, 366, 367, 367, 374, 374, 375, 375, 378, 378, 380, 380, 391, 391, 391, 391], "q = (0, 1/2, 0)": [20, 20, 22, 22, 29, 29, 31, 31, 33, 33, 40, 40, 42, 42, 43, 43, 45, 45, 48, 48, 48, 48, 53, 53, 55, 55, 58, 58, 59, 59, 62, 62, 63, 63, 69, 69, 71, 71, 76, 76, 80, 80, 81, 81, 84, 84, 86, 86, 101, 101, 104, 104, 107, 107, 107, 107, 110, 110, 112, 112, 153, 153, 154, 154, 159, 159, 160, 160, 170, 170, 174, 174, 176, 176, 179, 179, 186, 186, 194, 194, 365, 365, 366, 366, 373, 373, 376, 376, 377, 377, 379, 379, 388, 388, 398, 398], "q = (0, 1/2, 1/2)": [22, 22, 22, 22, 30, 30, 32, 32, 34, 34, 35, 35, 42, 42, 46, 46, 48, 48, 51, 51, 53, 53, 54, 54, 57, 57, 57, 57, 60, 60, 62, 62, 65, 65, 67, 67, 71, 71, 71, 71, 80, 80, 82, 82, 83, 83, 85, 85, 100, 100, 103, 103, 107, 107, 108, 108, 109, 109, 112, 112, 152, 152, 153, 153, 160, 160, 161, 161, 170, 170, 175, 175, 177, 177, 182, 182, 184, 184, 190, 190, 365, 365, 366, 366, 373, 373, 373, 373, 379, 379, 380, 380, 392, 392, 394, 394], "q = (1/2, 1/2, 0)": [23, 23, 23, 23, 31, 31, 31, 31, 34, 34, 34, 34, 46, 46, 46, 46, 49, 49, 49, 49, 53, 53, 53, 53, 57, 57, 57, 57, 59, 59, 59, 59, 62, 62, 62, 62, 75, 75, 75, 75, 80, 80, 80, 80, 85, 85, 85, 85, 101, 101, 101, 101, 106, 106, 106, 106, 111, 111, 111, 111, 153, 153, 153, 153, 160, 160, 160, 160, 172, 172, 172, 172, 179, 179, 179, 179, 188, 188, 188, 188, 366, 366, 366, 366, 375, 375, 375, 375, 377, 377, 377, 377, 393, 393, 393, 393], "q = (1/2, 1/2, 1/2)": [24, 24, 24, 24, 31, 31, 31, 31, 38, 38, 38, 38, 43, 43, 43, 43, 49, 49, 49, 49, 55, 55, 55, 55, 58, 58, 58, 58, 60, 60, 60, 60, 68, 68, 68, 68, 74, 74, 74, 74, 78, 78, 78, 78, 81, 81, 81, 81, 101, 101, 101, 101, 107, 107, 107, 107, 111, 111, 111, 111, 153, 153, 153, 153, 161, 161, 161, 161, 170, 170, 170, 170, 179, 179, 179, 179, 188, 188, 188, 188, 366, 366, 366, 366, 373, 373, 373, 373, 378, 378, 378, 378, 393, 393, 393, 393]}, "dispersion_cm-1": {"(ζ, 0, 0)": {"ζ = 0": [0, 0, 0, 20, 26, 29, 33, 34, 37, 38, 39, 39, 40, 40, 40, 45, 46, "…", 380, 386, 388, 394, 394], "ζ = 1/4*": [11, 12, 20, 22, 26, 28, 34, 34, 35, 38, 40, 41, 42, 42, 42, 43, "…", 381, 388, 388, 393, 393], "ζ = 1/2": [19, 19, 22, 22, 27, 27, 32, 32, 40, 40, 41, 41, 42, 42, 45, 45, 45, 45, 48, 48, 53, 53, 53, 53, 54, 54, 57, 57, 57, 57, "…", 375, 375, 379, 379, 381, 381, 391, 391, 391, 391]}, "(0, ζ, 0)": {"ζ = 0": [0, 0, 0, 20, 26, 29, 33, 37, 38, 39, 39, 39, 40, 40, 40, 45, 46, "…", 383, 386, 388, 394, 400], "ζ = 1/4*": [10, 11, 18, 23, 28, 29, 31, 33, 33, 36, 39, 40, 40, 42, 42, "…", 382, 387, 388, 395, 399], "ζ = 1/2": [20, 20, 22, 22, 29, 29, 31, 31, 33, 33, 40, 40, 42, 42, 43, 43, 45, 45, 48, 48, 48, 48, 53, 53, 55, 55, 57, 57, 59, 59, "…", 376, 376, 377, 377, 379, 379, 388, 388, 398, 398]}, "(0, 0, ζ)": {"ζ = 0": [0, 0, 0, 20, 26, 29, 34, 34, 37, 38, 39, 39, 40, 40, 40, 45, 46, "…", 383, 386, 388, 394, 395], "ζ = 1/4*": [11, 11, 22, 22, 24, 29, 30, 34, 35, 37, 38, 41, 41, 43, 43, "…", 383, 387, 388, 393, 394], "ζ = 1/2": [19, 19, 21, 21, 27, 27, 33, 33, 35, 35, 41, 41, 43, 43, 45, 45, 46, 46, 47, 47, 52, 52, 53, 53, 56, 56, 56, 56, 61, 61, "…", 376, 376, 380, 380, 381, 381, 391, 391, 391, 391]}}, "density_of_states": {"bin_width_cm-1": 20, "percent_of_modes": [2, 10, 19, 13, 7, 11, 0, 6, 9, 6, 0, 0, 0, 0, 0, 0, 0, 0, 11, 6]}, "mean_frequency_cm-1": 139, "mean_frequency_by_element_cm-1": {"Cs": 56, "Sb": 162, "S": 196}, "debye_temperature_of_the_mean_frequency_K": 267, "widest_gap_cm-1": 170, "branch_groups": [{"branches": 60, "range_cm-1": [0, 112], "kinetic_energy_percent": {"Cs": 59, "S": 29, "Sb": 12}}, {"branches": 8, "range_cm-1": [152, 163], "kinetic_energy_percent": {"S": 95}}, {"branches": 12, "range_cm-1": [169, 195], "kinetic_energy_percent": {"S": 84, "Sb": 15}}, {"branches": 16, "range_cm-1": [365, 400], "kinetic_energy_percent": {"S": 81, "Sb": 18}}], "zero_point_energy_meV_per_atom": 25.8, "vibrational_free_energy_meV_per_atom": {"50 K": 24, "100 K": 16, "200 K": -14, "298 K": -54, "600 K": -221, "1000 K": -501}, "vibrational_entropy_J_per_K_mol_atoms": {"50 K": 10.0, "100 K": 20.7, "200 K": 34.8, "298 K": 43.9, "600 K": 60.8, "1000 K": 73.4}, "isochoric_heat_capacity_J_per_K_mol_atoms": {"50 K": 12.6, "100 K": 18.1, "200 K": 22.2, "298 K": 23.5, "600 K": 24.6, "1000 K": 24.8}, "isochoric_specific_heat_at_298_K_J_per_g_K": 0.29, "mean_on_site_force_constant_N_per_m": {"Cs": 29, "Sb": 315, "S": 99}, "rms_displacement_along_one_axis_at_298_K_Å": {"Cs": 0.18, "Sb": 0.135, "S": 0.168}, "rms_displacement_along_one_axis_at_0_K_Å": {"Cs": 0.053, "Sb": 0.042, "S": 0.065}, "rms_displacement_by_axis_at_298_K_Å": {"Cs": {"a": 0.172, "b": 0.198, "c": 0.17}, "Sb": {"a": 0.128, "b": 0.148, "c": 0.127}, "S": {"a": 0.161, "b": 0.177, "c": 0.166}}}, "ground_state": {"method": "r²SCAN+rVV10", "program": "dft", "energy_above_hull_meV_per_atom": 0, "magnetic_order": "none"}, "notes_on_the_results": {"notes": ["The zone's boundary is listed only where a wave doubles the cell. The softest mode there has 77% of its kinetic energy on Cs and 14% on S, and moves the atoms mostly along b. Cs moves furthest.", "The remaining notes are on the crystal's structure and ground state.", "Learned potentials relaxed some other structures of this formula and put them higher, and DFT didn't calculate them, so one may still be lower."]}, "run_times": {"this_property": ["r²SCAN+rVV10 single point, 119 runs: from 15 s (32 atoms, 16 k-points) to 55 s (64 atoms, 8 k-points) on 16 vCPUs (AMD EPYC), summing to 62 min.", "r²SCAN DFPT permittivity and Born charges with their ground state (32 atoms, 3×3×3 k-mesh, further k-points of its own for the field's response): 44 s on 16 vCPUs (AMD EPYC).", "phonopy, phonon spectrum and thermal properties from given force constants (32 atoms): 5 s on 4 vCPUs (AMD EPYC).", "phonopy, phonon density of states from given force constants (32 atoms): 2 s on 4 vCPUs (AMD EPYC).", "phonopy, phonon dispersion from given force constants (32 atoms): 2 s on 4 vCPUs (AMD EPYC).", "Together these used 17 vCPU-hours."]}}